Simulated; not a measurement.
{"material": "amorphous As₃₈Ge₃₂Se₃₀", "family": "selector and phase-change alloys", "design": {"base": "Se", "second": "As", "second_percent": 38, "third": "Ge", "third_percent": 32, "fourth": null, "fourth_percent": 0}, "nominal_atomic_percent": {"As": 38.0, "Ge": 32.0, "Se": 30.0}, "method": "One cell of this glass, which learned potentials quenched from the melt and DFT then relaxed. One cell's values scatter about the glass's. The melts were cooled under a load, which was chosen to bring six trial glasses near their measured densities. So fast a quench leaves more disorder than a real glass has, and the composition may really crystallise or unmix. VASP then calculated the cells in r²SCAN+rVV10 at one k-point, without spin. A cell counts as relaxed if no force is over 0.15 eV/Å. A learned potential proposes how the ions follow a strain or a field, and directions in which it slides are pinned. That can leave one cell's modulus a fifth too high. The moduli are Voigt's averages, an upper bound. Neighbours are counted within 0.4 Å of the sum of their covalent radii but not across four-membered rings, and their means are over the atoms. The mean bond length averages each kind of bond's median. The formation energy is from the elements' crystals and molecules, whose runs had their own cutoff and k-meshes, with no correction. The electrons' responses are plain r²SCAN's. The spectrum is of independent electrons on a finer mesh, with the empty bands raised by HSE06's shift. Tauc's line is fitted where α is 100,000 to 400,000 per cm. The index is at 1550 nm, from that spectrum alone. The index leaves out the defects' absorption, below the Tauc gap or under 0.25 eV in r²SCAN. A nearly gapless cell's index can be a fifth from the others'.", "check_against_measurements": {"summary": "Against measurements on chalcogenide films and glasses, this method's mean error, and its root-mean-square error in a change, were: density 3% low and 4% (32 cases, and 1 with no value); Young's modulus 14% low and 20% (32 cases); index 7% high and 11% (18 cases); dielectric constant κ 4% high and 24% (8 cases, and 2 with no value); Tauc gap 22% low and 29% (27 cases). Over amorphous materials of all sorts, they were 1% high and 2% for 50 bond lengths, and 1% high and 13% for 53 coordination numbers. Between like materials the Tauc gap did no better than predicting no change. There were too few cases to judge dielectric constant κ. No formation energy or thermal conductivity was compared.", "properties": {"density": {"bar": "met", "least_change_taken_as_resolved": "10%"}, "Young's modulus": {"bar": "missed, with an error in a change of 20%, against a bar of 13% and 44% for predicting no change", "least_change_taken_as_resolved": "22%"}, "refractive index": {"bar": "missed, with an error in a change of 11%, against a bar of 3.5% and 22% for predicting no change", "least_change_taken_as_resolved": "13%"}, "mean bond length": {"bar": "missed, with an error in a change of 2.7% among films, against a bar of 2% and 22% for predicting no change", "least_change_taken_as_resolved": "4%"}, "mean coordination number": {"bar": "missed, with an error in a change of 13% (15% among films), against a bar of 10% and 69% for predicting no change", "least_change_taken_as_resolved": "17%"}}, "failed": {"Tauc gap, between like materials": "an error in a change of 29%, against a bar of 9% and 24% for predicting no change"}}, "atoms_in_the_cell": {"As": 38, "Ge": 32, "Se": 30}, "density_g_per_cm3": 4.787, "youngs_modulus_gpa": 32.963, "mean_coordination": 3.02, "mean_bond_length_angstrom": 2.46, "formation_energy_ev_per_atom": -0.018, "bulk_modulus_gpa": 23.105, "shear_modulus_gpa": 13.058, "failures": [], "structure_from_the_learned_potential": {"cubic_cell_side_angstrom": 13.827, "positions_angstrom": {"As": [[1.792, 6.711, 1.082], [10.635, 5.174, 1.405], [10.329, 12.429, 0.888], [0.161, 11.596, 8.691], [1.077, 5.218, 4.696], [4.462, 4.018, 9.87], [11.812, 10.496, 9.172], [12.405, 11.703, 1.987], [4.855, 5.768, 5.801], [2.103, 9.578, 1.51], [2.313, 4.89, 10.743], [11.837, 9.087, 7.177], [6.109, 4.787, 11.557], [10.401, 3.486, 7.895], [3.928, 2.437, 6.553], [2.423, 7.364, 10.833], [1.49, 4.755, 8.382], [10.143, 4.874, 9.91], [8.969, 5.359, 13.415], [12.239, 13.619, 3.512], [12.536, 4.593, 10.344], [2.106, 1.078, 11.939], [12.01, 1.285, 1.325], [4.973, 4.459, 13.749], [4.348, 10.033, 2.376], [10.286, 6.508, 5.885], [8.099, 9.005, 6.845], [4.09, 8.308, 12.419], [5.567, 7.91, 2.279], [2.741, 5.377, 2.886], [4.347, 7.629, 9.099], [0.988, 10.119, 3.675], [12.065, 4.959, 6.76], [9.919, 7.725, 7.984], [11.683, 2.387, 12.548], [13.234, 6.17, 8.568], [4.486, 10.085, 8.68], [1.93, 11.884, 0.422]], "Ge": [[13.229, 13.57, 9.908], [13.806, 2.847, 2.011], [6.673, 0.057, 8.356], [7.045, 9.931, 8.961], [11.447, 9.782, 3.283], [3.019, 6.393, 7.361], [7.59, 3.487, 4.794], [8.701, 4.745, 6.63], [10.177, 2.798, 2.102], [10.813, 11.115, 12.491], [12.298, 4.506, 13.515], [5.338, 11.554, 0.736], [7.899, 1.627, 11.252], [10.253, 10.048, 5.514], [2.793, 9.021, 5.075], [8.594, 13.253, 4.245], [9.59, 3.422, 11.907], [0.376, 11.109, 12.503], [7.255, 4.239, 0.966], [2.005, 2.996, 5.23], [4.005, 7.127, 4.002], [5.786, 7.206, 11.084], [5.107, 12.107, 4.005], [10.363, 12.305, 8.365], [8.121, 12.167, 9.35], [6.212, 7.289, 7.241], [4.2, 6.777, 0.477], [8.764, 10.69, 1.625], [5.514, 1.894, 4.615], [2.497, 0.374, 7.296], [4.162, 1.727, 10.894], [0.687, 0.179, 4.314]], "Se": [[3.821, 11.992, 12.79], [0.916, 1.577, 9.935], [7.21, 10.409, 13.672], [6.619, 13.807, 5.865], [7.655, 10.918, 3.788], [1.529, 8.217, 6.891], [4.709, 10.072, 6.261], [4.51, 13.644, 9.303], [7.763, 8.492, 10.767], [7.454, 2.186, 8.964], [12.686, 9.524, 13.268], [1.96, 1.794, 2.92], [0.208, 1.677, 6.166], [12.719, 12.998, 12.225], [9.938, 8.632, 1.825], [7.344, 5.257, 3.153], [12.558, 6.317, 12.02], [7.312, 5.504, 8.404], [5.456, 13.545, 2.005], [10.476, 12.464, 5.925], [11.282, 0.601, 8.938], [0.831, 4.026, 0.145], [8.127, 1.997, 1.165], [2.493, 12.682, 5.065], [8.534, 13.109, 11.485], [1.537, 10.742, 10.426], [9.814, 2.517, 4.459], [5.87, 1.491, 12.534], [12.963, 4.383, 3.6], [13.279, 8.264, 3.544]]}}, "structure_relaxed_by_dft": {"cubic_cell_side_angstrom": 13.778, "positions_angstrom": {"As": [[1.633, 6.458, 1.125], [10.532, 5.166, 1.456], [10.317, 12.421, 0.863], [0.129, 11.534, 8.64], [1.021, 5.168, 4.809], [4.43, 3.992, 9.8], [11.784, 10.374, 9.167], [12.477, 11.748, 1.837], [4.873, 5.783, 5.762], [2.159, 9.661, 1.471], [2.262, 4.855, 10.72], [11.775, 9.023, 7.139], [6.056, 4.753, 11.525], [10.384, 3.478, 7.854], [3.908, 2.435, 6.558], [2.267, 7.351, 10.798], [1.43, 4.714, 8.359], [10.091, 4.931, 9.838], [8.906, 5.363, 13.378], [12.163, 13.532, 3.489], [12.501, 4.67, 10.287], [2.035, 1.16, 11.898], [11.99, 1.261, 1.252], [4.916, 4.346, 13.69], [4.426, 9.988, 2.264], [10.227, 6.543, 5.808], [7.94, 9.112, 6.84], [3.913, 8.239, 12.389], [5.509, 7.797, 2.141], [2.716, 5.356, 3.032], [4.336, 7.581, 9.029], [1.045, 10.135, 3.656], [11.998, 4.999, 6.698], [9.8, 7.754, 7.915], [11.715, 2.463, 12.504], [13.212, 6.236, 8.495], [4.459, 10.064, 8.821], [1.978, 11.965, 0.431]], "Ge": [[13.163, 13.522, 9.843], [0.026, 2.843, 2.005], [6.637, 0.018, 8.36], [7.013, 9.828, 9.06], [11.586, 9.838, 3.205], [2.987, 6.325, 7.33], [7.534, 3.415, 4.803], [8.682, 4.735, 6.576], [10.135, 2.734, 2.065], [10.83, 11.11, 12.415], [12.216, 4.609, 13.476], [5.396, 11.495, 0.618], [7.895, 1.64, 11.253], [10.241, 9.963, 5.36], [2.813, 9.062, 5.122], [8.708, 13.252, 4.266], [9.589, 3.442, 11.835], [0.423, 11.13, 12.474], [7.207, 4.207, 0.979], [1.954, 2.922, 5.239], [4.012, 7.196, 3.999], [5.668, 7.159, 11.073], [5.311, 11.952, 3.956], [10.294, 12.174, 8.368], [8.07, 12.078, 9.4], [6.176, 7.334, 7.237], [4.061, 6.633, 0.422], [8.784, 10.636, 1.619], [5.463, 1.82, 4.616], [2.483, 0.381, 7.295], [4.118, 1.721, 10.854], [0.609, 0.118, 4.354]], "Se": [[3.851, 12.003, 12.673], [0.818, 1.643, 9.885], [7.263, 10.262, 13.595], [6.686, 13.74, 5.865], [7.668, 10.786, 3.776], [1.472, 8.125, 6.804], [4.62, 10.266, 6.381], [4.444, 13.562, 9.267], [7.748, 8.306, 10.795], [7.413, 2.168, 8.96], [12.685, 9.525, 13.236], [1.976, 1.766, 2.948], [0.141, 1.625, 6.198], [12.69, 12.992, 12.172], [10.014, 8.625, 1.781], [7.335, 5.215, 3.163], [12.43, 6.422, 11.95], [7.314, 5.538, 8.339], [5.559, 13.428, 1.97], [10.539, 12.391, 5.948], [11.148, 0.551, 8.97], [0.911, 4.142, 0.135], [8.059, 1.956, 1.158], [2.439, 12.628, 5.069], [8.542, 13.074, 11.532], [1.585, 10.796, 10.392], [9.777, 2.399, 4.437], [5.833, 1.415, 12.482], [12.909, 4.326, 3.606], [13.36, 8.207, 3.382]]}}, "run_times": ["melt and quench on a learned NEP in LAMMPS, and an anneal on PET-MAD-S 1.6, 6 runs (100 atoms): 1,274 to 1,627 s each on 4 vCPUs (AMD EPYC).", "r²SCAN+rVV10 relaxation in VASP, 6 runs (100 atoms): 352 to 712 s each on 16 vCPUs (AMD EPYC, Intel Xeon).", "r²SCAN response to a field in VASP, 4 runs (100 atoms): 1,218 to 7,032 s each on 16 vCPUs (AMD EPYC, Intel Xeon).", "r²SCAN+rVV10 force constants in VASP, 3 runs (100 atoms): 343 to 606 s each on 16 vCPUs (AMD EPYC, Intel Xeon).", "r²SCAN+rVV10 elastic constants in VASP, 6 runs (100 atoms): 566 to 1,268 s each on 16 vCPUs (AMD EPYC, Intel Xeon).", "HSE06 levels in VASP, 4 runs (100 atoms): 177 to 228 s each on 16 vCPUs (AMD EPYC).", "r²SCAN optical spectrum in VASP, 4 runs (100 atoms): 362 to 687 s each on 16 vCPUs (AMD EPYC)."]}